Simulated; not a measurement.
{"formula": "Fe2MnSi", "space_group": "Fm-3m", "property": "phonon-limited electrical resistivity", "method": {"name": "Harmonic phonons and their coupling to each spin's electrons by linear response in PBEsol, without spin–orbit coupling, and then the Boltzmann equation with the spins held in the ground state's order, whose result our own script scales to the converged plasma energies", "program": "dft", "known_error": "It leaves out magnons and disorder of the spins, and in our tests it gave 0.24 to 0.79 times the measured resistivities of seven magnets that are ordered at 300 K, and Fe's current a polarisation of 21%, against 77% measured in a film (arXiv:2412.20531)."}, "notes": ["The mesh of phonons stands for a supercell 11 Å wide.", "Magnons and disorder of the spins are left out. They add to the resistivity and mix the two spins' currents, the more so the nearer the ordering temperature is, which isn't calculated here.", "A magnet's phonons are interpolated plainly, with no correction from the mesh for the Fermi surface, which can put λ a fifth or more off.", "These numbers are for spins that are held in order, which can itself make directions differ. If the real crystal orders only below 300 K, or not at all, then at 300 K its current isn't polarised, and any disordered moments may scatter more than the phonons do.", "It's in PBEsol since we don't run r²SCAN's linear response on magnets.", "The remaining notes are on the crystal's structure and ground state.", "A real form can lie above another if it is made at high pressure or temperature. DFT can also misrank two forms, as r²SCAN puts rutile above anatase, and hcp Co above bcc.", "r²SCAN puts the magnetic metals Cr, Fe and Co too low in energy beside many of their compounds, so one that has been made can seem unstable, most of all where that element is among its competing phases.", "r²SCAN can give a metal moments that are too large, or that the real one lacks, and can choose the wrong order."], "caution": "Some of these results are doubtful; see the notes after them.", "values": {"resistivity_300K_microohm_cm": 90, "principal_resistivity_300K_microohm_cm": [65, 65, 360], "current_weighted_mean_free_path_300K_nm": 1.6, "size_of_the_currents_spin_polarisation_percent": 0, "carriers_by_spin": {"each": {"plasma_energy_eV": 1.9, "states_at_fermi_level_per_eV_per_atom": 0.46, "electron_phonon_coupling_lambda": 0.63, "transport_electron_phonon_coupling": 0.66}}}, "structure": {"cell": {"a": 5.57}, "sites": [["Fe", "8c", 0.25, 0.25, 0.25], ["Mn", "4a", 0, 0, 0], ["Si", "4b", 0.5, 0.5, 0.5]], "relaxed_in": "r²SCAN", "starting_structure": "a calculated one from the Materials Project"}, "measured": ["The measured Curie temperature is 220 K, from the magnetic susceptibility, on a polycrystal (Bainsla et al., arXiv:1306.3086, 2013)."], "ground_state": {"method": "r²SCAN", "program": "dft", "energy_above_hull_meV_per_atom": 85, "magnetic_order": "antiferromagnetic"}, "notes_on_the_results": {"notes": ["The values aren't for the structure given, but for the one to which it relaxes again in PBEsol, where its volume is 2.5% smaller. The moments within its atoms' spheres are 25% below the ground state's.", "The resistivity that is given without an axis is the inverse of the conductivity's mean over directions, any mean free path is a mean too, and each plasma energy a root mean square. The mean free path is so short that a real crystal's resistivity would begin to saturate.", "The two spins conduct alike along every direction, so the current isn't polarised.", "Any mean free path isn't scaled to the converged plasma energies, and its convergence wasn't checked. With an eighth of the points on the mesh for the Fermi surface, the resistivity differs by up to 2%. For any spin that carries much of the current, the full mesh's density of states is within 3% of the converged one. The phonons' own mesh wasn't refined. At q = (0.25, 0.25, 0.75) and q = (0.25, 0.25, −0.25) in the reciprocal axes of the cell that is given, where a distortion would double the magnetic cell, the phonons are merely interpolated, so an instability there could be missed.", "The remaining notes are on the crystal's structure and ground state.", "Another structure of this formula, one built by analogy with a form of Fe₂CoSi, in space group F-43m, lies 6 meV per atom below the crystal.", "In its magnetic order, a distortion strains the crystal by up to 0.4% and shifts atoms by up to 0.03 Å, which is averaged out in the structure that is given."]}, "run_times": {"this_property": ["PBEsol single point, 2 runs (8 atoms, spin-polarised): 5 s (108 k-points) and 20 s (1,323 k-points) on 4 vCPUs (AMD EPYC).", "PBEsol relaxation (8 atoms, 500 k-points, spin-polarised, 7 steps): 8 s on 16 vCPUs (AMD EPYC).", "PBEsol DFPT electron–phonon coupling with its ground state and Boltzmann resistivity (8 atoms, 432 k-points, 16-point q-mesh, 8,192-point fine k- and q-mesh, spin-polarised): 29 min on 60 vCPUs (Intel Xeon).", "Together these used 29 vCPU-hours."]}}